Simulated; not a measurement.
{"formula": "Fe2WO6", "space_group": "Pbcn", "property": "band gap", "method": {"name": "HSE06, without phonons or spin–orbit coupling, but for the values that name the coupling", "program": "dft", "known_error": "In our tests on 44 magnetic insulators of 3d metals, HSE06 missed the measured gap, mostly an edge of absorption, by 0.7 eV on average, and was usually too wide."}, "notes": ["Excitations within a partly filled d shell can absorb light far below this gap.", "That is with the moments along c, and is only an estimate, since a magnet's band edges may be other states in the two methods.", "Coordinates of k are in the reciprocal axes of the conventional cell.", "The remaining notes are on the crystal's structure and ground state.", "r²SCAN+U can choose the wrong magnetic order, or give one to a crystal that really has none."], "structure": {"cell": {"a": 4.576, "b": 16.739, "c": 4.977}, "sites": [["Fe", "4c", 0, 0.0554, 0.25], ["Fe", "4c", 0, 0.7247, 0.25], ["W", "4c", 0, 0.3858, 0.25], ["O", "8d", 0.2237, 0.2975, 0.0829], ["O", "8d", 0.2269, 0.3739, 0.5689], ["O", "8d", 0.2379, 0.0412, 0.5952]], "relaxed_in": "r²SCAN+U (U = 2.5 eV on Fe and 3 eV on W)", "starting_structure": "a measured one from the Crystallography Open Database"}, "values": {"band_gap_eV": 2.89, "gap_type": "direct", "valence_top_at": "zone-boundary point k = (0, 0.5, 0)", "conduction_bottom_at": "zone-boundary point k = (0, 0.5, 0)", "least_direct_gap_eV": 2.89, "band_gap_with_spin_orbit_eV": 2.88, "sizes_of_the_largest_moments_within_atomic_spheres_μB": {"Fe": 4, "O": 0.14}}, "ground_state": {"method": "r²SCAN+U", "program": "dft", "energy_above_hull_meV_per_atom": 10, "band_gap_eV": 2.04, "band_gap_with_spin_orbit_eV": 2.03, "magnetic_order": "antiferromagnetic"}, "notes_on_the_results": {"notes": ["The gap with spin–orbit coupling is HSE06's, less the 0.01 eV that the coupling takes from the gap in r²SCAN+U on this structure."]}, "run_times": {"this_property": ["HSE06 single point with band energies (36 atoms, 18 k-points, bands at 11 k-points, spin-polarised): 2.7 min on 16 vCPUs (AMD EPYC)."]}}